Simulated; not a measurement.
{"formula": "CeOs4As12", "space_group": "Im-3", "property": "orbital make-up of the electronic states", "method": {"name": "r²SCAN, with Löwdin's projections of the states", "program": "our DFT code", "known_error": "In our tests on 61 crystals, our DFT code and VASP agreed within 0.05 eV on a centre and 1 point on a share nine times in ten, but another choice of orbitals often changes a share by 10 to 60% of itself, and typically moves a centre by 0.1 eV, or by 0.3 for an early metal's d and 0.7 for a metal's p."}, "notes": ["Our DFT code projects the states on free atoms' orbitals, made orthogonal by Löwdin's method, and our own script averages over energy, so counts and shares are approximate.", "A shell's centre is the mean energy of the middle 80% of its filled states, over all its element's atoms, and its marks are the means around their 10% and 90% points. Its count includes its share of the bonds, so a formally empty shell has one too.", "Energies are from the Fermi level, and states are counted down to −12 eV, or −17 for Ce 5d, As 4s and As 4p. A shell may have gaps between its marks, so its centre is a mean and needn't be a level. Weight in a distant band can pull a mark far out, and the centre too.", "Densities of states are of both spins, and are converged to about 5%, except beside narrow peaks and in dips. Those at the Fermi level are averaged over about 0.1 eV, so beside a steep edge they take in its tail.", "The rest of the states lies in shells that aren't named, such as most elements' outer s, or in no orbital, as between the atoms. Most metals' empty p shells aren't projected on, so their neighbours' counts and shares take in part of that weight.", "The d shell of Ce is wide enough to take in part of the neighbours' states, so its weight in the filled states and at the Fermi level can be too high.", "These states are calculated without spin–orbit coupling, which would split Ce 4f and Os 5d.", "The remaining notes are on the crystal's structure and ground state.", "r²SCAN leaves the 4f electron of trivalent Ce at the Fermi level, which can make an insulator a metal. A partly filled 4f shell has several states in r²SCAN, and a calculation can end in one that is up to 0.1 eV per atom above the lowest.", "r²SCAN can give a metal moments that are too large, or that the real one lacks, and can choose the wrong order."], "structure": {"cell": {"a": 8.557}, "sites": [["Ce", "2a", 0, 0, 0], ["Os", "8c", 0.25, 0.25, 0.25], ["As", "24g", 0, 0.1488, 0.3476]], "relaxed_in": "r²SCAN", "starting_structure": "a calculated one from the Materials Project"}, "values": {"filled_shells": {"Ce 5d": {"electrons_per_atom": 2.1, "centre_eV": null, "lower_mark_eV": null, "upper_mark_eV": -0.8}, "Ce 4f": {"electrons_per_atom": 1.2, "centre_eV": -0.76, "lower_mark_eV": -2.2, "upper_mark_eV": -0.3}, "Os 5d": {"electrons_per_atom": 7.1, "centre_eV": -2.43, "lower_mark_eV": -5.7, "upper_mark_eV": -0.6}, "As 4s": {"electrons_per_atom": 1.6, "centre_eV": -11.02, "lower_mark_eV": -13.4, "upper_mark_eV": -6.0}, "As 4p": {"electrons_per_atom": 3.3, "centre_eV": -3.54, "lower_mark_eV": -7.6, "upper_mark_eV": -0.9}}, "states_at_the_fermi_level_per_eV_per_atom": null, "mean_states_per_eV_per_atom_in_ranges_from_the_fermi_level": {"−1.5 to 0 eV": 0.79, "−0.3 to 0 eV": null, "0 to 0.3 eV": null, "0 to 1.5 eV": 0.61}, "shares_at_the_fermi_level_percent": {"Ce 4f": 53, "As 4p": 28, "Os 5d": 13, "As 4s": 2, "Ce 5d": 1, "the rest": 3}, "states_at_the_fermi_level_per_eV_per_atom_of_its_element": null}, "ground_state": {"method": "r²SCAN", "program": "our DFT code", "energy_above_hull_meV_per_atom": 0, "magnetic_order": "antiferromagnetic"}, "notes_on_the_results": {"notes": ["Part of Ce 5d lies far down, among the s bands, which pull its lower mark down to −11.0 eV, and can pull its centre too, which comes out at −3.74 eV, so neither is given as a value.", "No value is given for the states at the Fermi level, since the states vary too steeply with energy there for an average to describe them.", "No mean is given from −0.3 to 0 eV or from 0 to 0.3 eV, since so many states lie near the range's far end that the table's steps of 0.05 eV, with a slight error in the Fermi level, could change it by over a tenth.", "Within 1.5 eV of the Fermi level the density of states, per eV and atom and averaged over about 0.1 eV, is highest (1.52) at +0.95 eV. It stays above half of that from +0.73 to +1.08 eV. Within 1.5 eV of the Fermi level it is lowest (0.032) at +0.55 eV."]}, "run_times": {"this_property": ["Our DFT code, r²SCAN single point with density of states (34 atoms, 4×4×4 k-mesh, 8×8×8 k-mesh for the density of states, spin-polarised): 5.8 min on 16 vCPUs (AMD EPYC).", "Our DFT code, r²SCAN single point with density of states (34 atoms, 7×7×7 k-mesh, 8×8×8 k-mesh for the density of states, spin-polarised): 2.1 min on 32 vCPUs (AMD EPYC).", "Together these used 2.7 vCPU-hours."]}}